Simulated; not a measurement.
{"step": "MoCl4* → MoCl3* + Cl*", "covered_by": "Si*, 6 in the cell, or 5.4 a nm²", "face": "Mo(321)", "about": "Part of a network of reactions for the thermal atomic layer deposition of Mo on itself. The slab was cut from the crystal at rev-vdW-DF2's lattice (a = 3.149 Å), and is 8.2 Å thick, with its lowest 45% of atoms held. It has narrow (110) terraces, between close-packed steps. In rev-vdW-DF2's tests of this slab with Cl, CO and an adatom, a finer k-mesh than the energies' moved an energy of adsorption by up to 0.02 eV (0.9%), a wider cell (where the site was the same) by 0.010 eV (0.5%), and more held layers by 0.007 eV (0.4%), where the percentages are of those energies' mean size.", "method": "Plane-wave PAW DFT in our DFT code. rev-vdW-DF2 made the structures and vibrations, from starts that learned potentials proposed, and r²SCAN+rVV10, optB88-vdW and RPBE are single points on those structures. optB88-vdW is close kin to rev-vdW-DF2, so their agreement shows little. RPBE has no dispersion, so it binds large fragments too weakly, to the slab and to each other. A star marks what is adsorbed. Energies are electronic, with no zero-point energy unless they say so. PET-MAD ran with D3 dispersion. The slab is Mo66, with its lowest 30 atoms held, in a cell of 1.11 nm² by 25 Å, with a dipole correction. Its k-mesh is 2×2 shifted for structures and 3×3 for energies, which are extrapolated from a Gaussian smearing of 0.2 eV. Each energy had a search for lower electronic states. rev-vdW-DF2's also tested for a magnet, and the other methods have spin only where it found one. In a bond or a structure the slab's atoms are marked (s) and the layer's (l), and z is from the slab's highest atom under the layer alone. Atoms count as bonded within 1.22 times the sum of their covalent radii plus 0.1 Å, and hollows of different stacking aren't told apart. Wavenumbers are with the slab held still, so by the reduced mass the stretch of a bond to one of its atoms is too low, by up to about half where that atom is much the lighter. The layer is held still too, so the stretch of a heavy atom's bond to one of its light atoms can be several times too low. The layer serves as the surface. Its atoms stay near their places in the lowest arrangement found in which all touch the slab, and none of the slab's moves by over about 1.8 Å. Each energy is taken against that layer alone. Whatever the equation names is added to the whole layer. Whether such a layer would form, or last at a process's temperature, isn't tested here. Each reactant and product is at its lowest found, in a cell of its own with the whole layer.", "the_layer_alone_in_rev-vdW-DF2": {"copies_by_their_bonds": {"Si to 6 Mo": 6}, "contacts_of_bonding_length_between_copies": {"Si–Si": 6}}, "search": "The learned potential PET-MAD began 18 scans and 40 guesses with the bonds half made, and refined the lowest. DFT tried 2 of its lowest paths, and a lower one may exist. Moves between sites are taken to be faster than the step.", "known_errors": ["Against 15 barriers of small molecules on Ru, Rh, Ir and NiAl, derived from measurements (three are those of functionals that match molecular beams, one of them RPBE), the mean absolute error was 0.41 eV (46% of the mean size) in rev-vdW-DF2, 0.50 (55%) in r²SCAN+rVV10, 0.35 (39%) in optB88-vdW and 0.16 (18%) in RPBE. On average rev-vdW-DF2 put the 7 from the gas 0.56 eV (77%) too low, the 5 splittings on the surface 0.29 eV (31%) too low and the 3 recombinations 0.28 eV (22%) too high. In rev-vdW-DF2, 29 differences between them of over 0.2 eV (0.87 on average) were 58% off, and 86% had the right sign. So rev-vdW-DF2 missed our pass mark (0.2 eV and 25%, with differences under 50% off and 85% right in sign). RPBE met it. Trends between faces are barely tested. No measured case had a halogen, a precursor or a large ligand, or was on Mo or a silicide.", "In all 26 whole reactions that were checked against tabulated enthalpies (of metal halides, carbonyls and RuO₄), all four methods put the way from the gaseous precursor to the film too far uphill, by a mean 1.6 to 1.9 eV a molecule (47% to 57% of the mean size). Their spread doesn't show this error, and how it's shared among the steps is unknown.", "That check is of clean faces. Among spectators only two values were checked, water's binding among O on Ru and CO's barrier to burning among O on Rh (with 0.44 of a layer, against the measured 0.5), and the mean absolute error was 0.18 eV (20% of the mean size) in rev-vdW-DF2, 0.33 (37%) in r²SCAN+rVV10, 0.18 (21%) in optB88-vdW and 0.27 (30%) in RPBE. These are too few for a pass.", "A lower arrangement may exist. A fragment that is no step's reactant has seldom had such a start.", "Of 161 random states and tops on covered faces, a search twice as long from another seed found one lower by over 0.1 eV for 29 (18%), by 1.12 eV at most, and only a higher one for 25. It found one for 1 of the 2 that had none.", "In 14 random cases with no spin in the narrower cells, VASP's r²SCAN+rVV10 gave the saddles' heights over their two ends within 0.008 eV of this program's on average (1.0% of their mean size), and 0.04 eV at worst."], "outcome": "The top is a saddle that was converged on DFT's forces, with a negative curvature along its mode. DFT relaxations from its two sides gave the structures before and after it. Those could stop at 0.05 eV/Å, so either may be a shelf and no true minimum.", "top_above_the_reactants_eV": {"covered": {"rev-vdW-DF2": 0.05, "r²SCAN+rVV10": 0.04, "optB88-vdW": 0.04, "RPBE": -0.01, "range": "0.06 eV, of values near zero (0.01 eV without RPBE)"}, "clean": {"rev-vdW-DF2": 0.06, "r²SCAN+rVV10": 0.05, "optB88-vdW": 0.07, "RPBE": 0.13}}, "top_above_the_free_molecule_eV": {"covered": {"rev-vdW-DF2": -3.77, "r²SCAN+rVV10": -3.69, "optB88-vdW": -3.67, "RPBE": -1.89, "range": "1.88 eV, 58% of their mean size (0.10 eV without RPBE)", "signs": "agree"}, "clean": {"rev-vdW-DF2": -5.91, "r²SCAN+rVV10": -6.16, "optB88-vdW": -5.82, "RPBE": -3.73}}, "rise_of_the_top_from_the_clean_face_eV": {"rev-vdW-DF2": 2.13, "r²SCAN+rVV10": 2.47, "optB88-vdW": 2.16, "RPBE": 1.84, "range": "0.63 eV, 29% of their mean size (0.34 eV without RPBE)", "signs": "agree"}, "rates": {"about": "By transition-state theory, at kT/h over the highest in free energy of the top and the two sides, with no tunnelling, diffusion or count of equivalent paths. Where two fragments meet, a constant is per site, and is to be multiplied by both coverages. The adsorbate's atoms vibrate harmonically on a rigid slab, with imaginary modes and those under 50 cm⁻¹ raised to that, which understates the entropy of what is loosely bound. They leave out the layer's own vibrations and the entropy of its arrangements. The products apart have no energy here, so no rise to them is counted.", "°C": [200, 300, 400], "forward": {"rev-vdW-DF2_zero_point_change_to_the_top_eV": -0.01, "rev-vdW-DF2_prefactor_over_the_top_at_300_°C_per_s": "4.4e+12", "log10_rate_constant_per_s": {"rev-vdW-DF2": [12.2, 12.3, 12.4], "r²SCAN+rVV10": [12.3, 12.4, 12.4], "optB88-vdW": [12.4, 12.4, 12.5], "RPBE": [12.8, 12.8, 12.8], "range": [0.6, 0.5, 0.4], "range_without_RPBE": [0.2, 0.1, 0.1]}}, "from_the_gas": {"about": "Of an ideal gas that is trapped at every collision, and then either leaves or takes this step, on 15 sites a nm².", "collisions_per_site_and_s_at_10_Pa": [5200.0, 4800.0, 4400.0], "log10_chance_per_collision": {"rev-vdW-DF2": [0.0, 0.0, 0.0], "r²SCAN+rVV10": [0.0, 0.0, 0.0], "optB88-vdW": [0.0, 0.0, 0.0], "RPBE": [0.0, 0.0, 0.0], "range": [0.0, 0.0, 0.0], "range_without_RPBE": [0.0, 0.0, 0.0]}}}, "in_rev-vdW-DF2": {"apart": {"MoCl4*": "Mo to 4 Mo and 1 Si; Cl to 1 Si; Cl to 1 Mo; Cl to 2 Mo"}, "along_the_path": {"before": {"eV_against_the_top_on_the_structures_mesh": -0.05, "parting_Mo1–Cl2_Å": 2.63, "bonded": "Mo to 4 Mo and 1 Si; Cl to 1 Si; Cl to 1 Mo; Cl to 2 Mo"}, "top": {"eV_against_the_top_on_the_structures_mesh": 0.0, "parting_Mo1–Cl2_Å": 3.09, "bonded": "Mo to 4 Mo and 2 Si; Cl to 1 Si; Cl to 1 Mo; Cl to 2 Mo"}, "after": {"eV_against_the_top_on_the_structures_mesh": -0.1, "parting_Mo1–Cl2_Å": 3.72, "bonded": "Mo to 4 Mo and 2 Si; Cl to 1 Si; Cl to 1 Mo; Cl to 2 Mo"}}, "at_the_top": {"bonds_to_the_slab_Å": {"Mo1–Si(l)": [2.52, 3.18], "Mo1–Mo(s)": [2.69, 2.83, 2.88, 3.28], "Cl2–Si(l)": [2.15], "Cl4–Mo(s)": [2.45], "Cl5–Mo(s)": [2.49, 2.66]}, "own_bonds_Å": {"Mo1–Cl3": 2.36, "Mo1–Cl4": 2.51, "Mo1–Cl5": 2.54}, "bader_charge_e": -1.41, "bader_charges_e": {"Mo1": 0.87, "Cl2": -0.69, "Cl3": -0.52, "Cl4": -0.54, "Cl5": -0.54}, "work_function_eV": {"the_layer_alone": 4.76, "with_it": 5.48}, "wavenumbers_cm-1": "63i 47 72 76 98 110 122 146 164 194 203 244 249 285 316", "structure_Å": "Mo1 0.00 0.00 1.69; Cl2 -2.83 0.35 2.86; Cl3 -0.05 -1.30 3.66; Cl4 -0.18 2.34 2.57; Cl5 2.49 -0.12 2.17; Mo(s) -1.03 0.58 -0.73; Mo(s) 0.97 -1.29 -0.69; Mo(s) 0.02 2.92 0.20; Mo(s) 2.02 1.16 0.08; Si(l) -1.18 -2.01 0.73; Si(l) -3.05 -0.15 0.78; Mo(s) 4.00 -0.71 0.06"}}, "doubts": ["Some of these results are doubtful; see the notes after them."], "notes_on_the_results": {"doubts": ["On PET-MAD 25 of 112 starts of MoCl4* broke up, so it may split as it lands. Its state is only the lowest that stayed whole.", "In rev-vdW-DF2 1 of 5 starts of MoCl4* on the clean face didn't stay as they were. The lowest of those became MoCl2* + 2 Cl*, 1.58 eV below the given state, which may be short-lived.", "On PET-MAD 82 of 112 starts of MoCl4* on the clean face broke up, so it may split as it lands. Its state is only the lowest that stayed whole."]}, "run_times": ["a search for a fragment's layers with the learned potential PET-MAD (92 atoms): 1,812 s on 16 vCPUs (AMD EPYC).", "anneals by molecular dynamics, and relaxations with a learned potential, and not DFT (72 atoms): 118 s on one shared H100.", "relaxations with a learned potential, and not DFT (72 atoms): 1 s on one shared H100.", "rev-vdW-DF2 relaxation of a slab in our DFT code, 3 runs (72 atoms): 50 to 80 s each on 16 vCPUs (AMD EPYC, Intel Xeon).", "rev-vdW-DF2 single point on a slab in our DFT code, with a search for lower electronic states, 3 runs (72 to 77 atoms): 23 to 434 s each on 16 vCPUs (AMD EPYC).", "a search for a fragment's poses with the learned potential PET-MAD (77 atoms): 863 s on 16 vCPUs (AMD EPYC).", "a search for a step's saddles with the learned potential PET-MAD (77 atoms): 1,115 s on 16 vCPUs (Intel Xeon).", "rev-vdW-DF2 search for a saddle and its ends in our DFT code, with the learned potential PET-MAD choosing the steps (77 atoms): 567 s on 16 vCPUs (Intel Xeon).", "r²SCAN+rVV10 single point on a slab in our DFT code, with a search for lower electronic states, 2 runs (72 to 77 atoms): 201 to 263 s each on 16 vCPUs (AMD EPYC, Intel Xeon).", "optB88-vdW single point on a slab in our DFT code, with a search for lower electronic states, 2 runs (72 to 77 atoms): 59 to 109 s each on 16 vCPUs (Intel Xeon).", "RPBE single point on a slab in our DFT code, with a search for lower electronic states, 2 runs (72 to 77 atoms): 57 s each on 16 vCPUs (AMD EPYC, Intel Xeon).", "rev-vdW-DF2 force constants of an adsorbate by finite differences in our DFT code (77 atoms): 1,513 s on 16 vCPUs (Intel Xeon)."]}